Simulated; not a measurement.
{"formula": "PrOs2Si2", "space_group": "I4/mmm", "property": "Mössbauer parameters", "of": {"nucleus": "189Os"}, "method": {"name": "r²SCAN", "program": "our DFT code", "known_error": "These runs use's own PAW data, which differ from the ground state's."}, "notes": ["The parameters are for atoms at rest. Velocities are for the γ ray of 36.2 keV. The coupling is eQVzz, for the ground level's tabulated quadrupole moment Q of +860 mb (Stone, IAEA, INDC(NDS)-0833, 2021).", "The isomer shift is against a source of ¹⁸⁹Ir, from the density at the nucleus by a straight line that is fitted to the measured shifts of 5 sites. So few sites, none of them in an alloy, make the known error itself unsure, and three of them are complex ions, which we calculated in salts of our own choice. We haven't compared this nucleus's calculated couplings with measured ones. Any hyperfine field from the 4f moments of Pr is left out.", "Spin–orbit coupling is left out, which can move the gradients at and beside Os. In our tests it moved some heavy elements' by next to nothing, and Bi's in Bi₂Se₃ by over half.", "The remaining notes are on the crystal's structure and ground state.", "Pr is calculated as trivalent, with its 4f electrons held in the core, so their moment and levels are left out. Its PAW file is pslibrary's, regenerated with an added f projector that was set by agreement with VASP.", "The ground state's values with spin–orbit coupling are our DFT code's without it, plus the changes that VASP finds in r²SCAN, since our DFT code can't add it with our PAW files that hold 4f electrons in the core."], "structure": {"cell": {"a": 4.208, "c": 9.938}, "sites": [["Pr", "2a", 0, 0, 0], ["Os", "4d", 0, 0.5, 0.25], ["Si", "4e", 0, 0, 0.3645]], "relaxed_in": "r²SCAN", "starting_structure": "a measured one from the Crystallography Open Database"}, "values": {"sites": {"Os": {"isomer_shift_mm_per_s": 0.19, "quadrupole_coupling_mm_per_s": 13.47, "Vzz_1e21_V_per_m2": 18.9, "asymmetry": 0, "Vzz_axis": "along c"}}}, "ground_state": {"method": "r²SCAN", "program": "our DFT code", "energy_above_hull_meV_per_atom": 0, "magnetic_order_without_4f_moments": "none"}, "notes_on_the_results": {"notes": ["By Löwdin's projections in our DFT code, Os's d orbitals hold 7.26 electrons, and dxy + dx²−y² − (dxz + dyz)/2 − dz² is −0.18, with z along the axis of Vzz. These counts move charge from anions to cations, so they compare only between sites with like neighbours, and to about 0.03 electron. A positive imbalance makes Vzz more positive, but uneven p orbitals, which aren't counted, often outweigh it."]}, "run_times": {"this_property": ["Our DFT code, r²SCAN single point with electric field gradients (5 atoms, 4,500 k-points): 73 s on 4 vCPUs (Intel Xeon).", "Our DFT code, r²SCAN single point with electric field gradients on a coarser k-mesh as a check (5 atoms, 2,025 k-points): 23 s on 4 vCPUs (Intel Xeon).", "Our DFT code, r²SCAN single point (5 atoms, 972 k-points): 9 s on 4 vCPUs (AMD EPYC).", "Together these used 7.0 vCPU-minutes."]}}